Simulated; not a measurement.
{"formula": "Tl2BaCr2O8", "space_group": "R-3m", "property": "Bader charges", "method": {"name": "r²SCAN, with Bader's analysis of the density", "program": "our DFT code", "known_error": "In our tests on over 100 crystals, our DFT code's and VASP's mean charges of an element differed by 0.01 e in the median, and by about 0.3 e at most, in perchlorates, where our DFT code's match a calculation with all the electrons."}, "notes": ["A Bader charge is not an oxidation state: in a salt it's usually smaller, and in an alloy it also counts how the atoms share the space.", "Our own script averages the atoms' charges, and gives any maximum of the density on a bond between two like atoms of a non-metal or metalloid to those atoms.", "The values leave out spin–orbit coupling.", "The remaining notes are on the crystal's structure and ground state.", "In a chromate or an alkali metal's vanadate, the gap in r²SCAN can be too wide, as four were by 15 to 23% in our tests."], "structure": {"cell": {"a": 5.758, "c": 22.205}, "sites": [["Tl", "6c", 0, 0, 0.2007], ["Ba", "3a", 0, 0, 0], ["Cr", "6c", 0, 0, 0.403], ["O", "6c", 0, 0, 0.3293], ["O", "18h", 0.1556, 0.8444, 0.5724]], "relaxed_in": "r²SCAN", "starting_structure": "a calculated one from the Materials Cloud three-dimensional crystals database, as copied in the data set Massive Atomic Diversity"}, "values": {"mean_charges_e": {"Tl": 0.87, "Ba": 1.69, "Cr": 2.16, "O": -0.97}, "mean_basin_volumes_Å3": {"Tl": 25.2, "Ba": 24.0, "Cr": 7.1, "O": 15.5}}, "ground_state": {"method": "r²SCAN", "program": "our DFT code", "energy_above_hull_meV_per_atom": 0, "magnetic_order": "none"}, "run_times": {"this_property": ["Our DFT code, r²SCAN single point with Bader charges (13 atoms, 196 k-points): 18 s on 4 vCPUs (AMD EPYC)."]}}